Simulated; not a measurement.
{"formula": "Zn2SnSiP4", "space_group": "I-4", "property": "pair of antisites", "of": {"defect": "Si and Sn on each other's sites", "charge": 0}, "method": {"name": "r²SCAN supercell, relaxed in a fixed cell", "program": "dft", "known_error": "It wasn't checked against measurement; in our tests larger cells changed it by up to 0.52 eV, and may change it by more where the two atoms aren't neighbours or leave their sites."}, "notes": ["Two nearby atoms of unlike elements, from among Si, Sn and Zn, were exchanged in a supercell of 64 atoms that repeats every 11.0 Å, and all atoms were relaxed in the fixed cell.", "Only the neutral defect was calculated, though in a crystal with a gap a charged one may cost less.", "An element's sites are numbered in the order in which the structure lists them.", "The values leave out spin–orbit coupling.", "The remaining notes are on the crystal's structure and ground state.", "The gap in r²SCAN is typically 20 to 30% too narrow, by our tests."], "values": {"energy_to_exchange_two_nearby_atoms_eV": 0.18}, "structure": {"cell": {"a": 5.512, "c": 10.9}, "sites": [["Zn", "2a", 0, 0, 0], ["Zn", "2c", 0, 0.5, 0.25], ["Sn", "2b", 0, 0, 0.5], ["Si", "2d", 0, 0.5, 0.75], ["P", "8g", 0.2284, 0.2482, 0.8667]], "relaxed_in": "r²SCAN", "starting_structure": "a calculated one from the Open Quantum Materials Database"}, "ground_state": {"method": "r²SCAN", "program": "dft", "energy_above_hull_meV_per_atom": 9, "magnetic_order": "none"}, "notes_on_the_results": {"notes": ["The cheapest pair is Si–Sn (3.88 Å), whose exchange takes 0.18 eV.", "The mean distance to the atoms that were nearest to each site goes from 2.26 to 2.49 Å with Sn on Si's site (4 P) and from 2.51 to 2.28 Å with Si on Sn's site (4 P).", "The crystal's gap in r²SCAN is 1.47 eV, and the swap leaves no level deep in it, and no free electrons or holes.", "A learned potential (PET-OMat) gave DFT its first guesses, and found no other low minimum by pushing the atoms around this pair, leaving aside any in which it goes back. Also relaxed: Sn–Zn1 (3.90 Å), 0.68 eV higher; Sn–Zn2 (3.88 Å), 0.69 eV higher; Si–Zn1 (3.88 Å), 0.89 eV higher. A further pair was relaxed only with that potential, which puts Si–Zn2 (3.90 Å) higher, though it can misrank them."]}, "run_times": {"this_property": ["The learned potential PET-OMat, relaxations of a supercell with an antisite pair (64 atoms, 5 defect positions): 25 s on 16 vCPUs (AMD EPYC).", "r²SCAN relaxation in a fixed cell, 5 runs (64 atoms, 9 k-points): from 31 s to 41 s (both of those: 4 steps) on 16 vCPUs, summing to 2.8 min.", "r²SCAN single point, 9 runs (64 atoms): from 31 s (16 k-points) to 51 s (9 k-points, spin-polarised) on 16 vCPUs (AMD EPYC), summing to 6.4 min.", "r²SCAN single point, 2 runs (8 atoms): 8 s (72 k-points) and 9 s (128 k-points) on 4 vCPUs (AMD EPYC).", "Together these used 2.6 vCPU-hours.", "Its runs, timed or not, include those on the perfect crystal."]}}